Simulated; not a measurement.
{"series": "The residual resistivity of ZrN (rock salt) with B on sites of N", "what_changes": "their number", "about": "These values are gathered from the members' own records, and the series may have further members that aren't given here. A pair of members is compared in the methods that have both. The methods disagree on it if two put it in opposite orders, each by more than any stated margin, and it's otherwise too close to tell if one is within that margin. Signs are counted likewise. A percentage is null where the mean size is within the margin. Agreement between methods doesn't show that they're right.", "quantities": [{"quantity": "the residual resistivity, in µΩ·cm", "methods_and_checks": ["The Kubo–Greenwood formula on plane-wave DFT in VASP, with our own extrapolation from an added scattering rate η to none, in three random supercells of about 200 sites, with their atoms at rest after relaxations by a learned potential and then PBEsol. The cells' scatter leaves a value unsure by several per cent or more, in all the methods alike, so close members' order is unsure. We didn't calculate whether a crystal would hold so much disorder. We compared about 680 of our results with about 3 defects for each 100 sites, in PBEsol, with the dilute limit by another method and program, which they needn't match exactly. In hosts with ample carriers, about 530 defects with no spin gave a median of 0.99 times that limit, with four fifths between 0.78 and 1.22 times, and all between 0.3 and 2.5. Another 70 weak scatterers, whose limit is under 5 µΩ·cm, gave 0.8 to 2.3 times, and 34 that were run with spin 0.2 to 1.9. In semimetals and other hosts with few carriers, 46 gave 0.1 to 3.3 times. That leaves out the cases that we call unresolved and ten whose guests lay in another place, and no larger amount was compared. The functionals share these errors, so their spread is no bound on them. This method narrowly passed its lab check on crystals. r²SCAN (or PBEsol, for three with moments) was off by a factor of 1.32 on average, where our limit for passing is 1.35, against the measured residual resistivities of 21 crystals with 2 to 26% of vacancies or solutes. It gave 0.6 to 1.3 times the measured value, but 3.5 times for one nitride whose perfect crystal is unstable. It put in the right order all ten pairs that differ only in amount, and whose measured values differ by over 20%. None had interstitials or exchanged atoms, and none was of NiAl, TiN, Ru, Mo, Rh or Ir."], "members": [{"member": "2.9 for each 100 of all its sites, which is 6% of its N sites", "r²SCAN": 5.0, "PBEsol": 5.4, "LDA": 5.4}, {"member": "12.0 for each 100 of all its sites, which is 24% of its N sites", "r²SCAN": 29.8, "PBEsol": 32.8, "LDA": 32.9}], "agreement": {"margin": 2.0, "all methods": {"on_each_member's_sign": {"agree": 2, "disagree": 0}, "on_each_pair's_order": {"agree": 1, "disagree": 0}}, "PBEsol against r²SCAN": {"on_each_member's_sign": {"agree": 2, "disagree": 0}, "on_each_pair's_order": {"agree": 1, "disagree": 0}, "mean_difference": 1.7, "mean_absolute_difference_as_percent_of_the_mean_size": 9.8, "mean_absolute_difference_in_changes_between_members_as_percent_of_their_mean_size": 10.5}, "LDA against r²SCAN": {"on_each_member's_sign": {"agree": 2, "disagree": 0}, "on_each_pair's_order": {"agree": 1, "disagree": 0}, "mean_difference": 1.75, "mean_absolute_difference_as_percent_of_the_mean_size": 10.1, "mean_absolute_difference_in_changes_between_members_as_percent_of_their_mean_size": 10.9}}}]}